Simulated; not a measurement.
{"formula": "Ni5PtSe8", "space_group": "F-43m", "property": "orbital make-up of the electronic states", "method": {"name": "r²SCAN, with Löwdin's projections of the states", "program": "our DFT code", "known_error": "In our tests on 61 crystals, our DFT code and VASP agreed within 0.05 eV on a centre and 1 point on a share nine times in ten, but another choice of orbitals often changes a share by 10 to 60% of itself, and typically moves a centre by 0.1 eV, or by 0.3 for an early metal's d and 0.7 for a metal's p."}, "notes": ["Our DFT code projects the states on free atoms' orbitals, made orthogonal by Löwdin's method, and our own script averages over energy, so counts and shares are approximate.", "A shell's centre is the mean energy of the middle 80% of its filled states, over all its element's atoms, and its marks are the means around their 10% and 90% points. Its count includes its share of the bonds, so a formally empty shell has one too.", "Energies are from the Fermi level, and states are counted down to −12 eV, or −17 for Se 4p. A shell may have gaps between its marks, so its centre is a mean and needn't be a level. Weight in a distant band can pull a mark far out, and the centre too.", "Densities of states are of both spins, and are converged to about 5%, except beside narrow peaks and in dips. Those at the Fermi level are averaged over about 0.1 eV, so beside a steep edge they take in its tail.", "The rest of the states lies in shells that aren't named, such as most elements' outer s, or in no orbital, as between the atoms. Most metals' empty p shells aren't projected on, so their neighbours' counts and shares take in part of that weight.", "These states are calculated without spin–orbit coupling, which would split Pt 5d and Se 4p.", "The remaining notes are on the crystal's structure and ground state.", "Without a U, r²SCAN can turn an insulating sulfide or selenide with moments into a metal, as r²SCAN did GaV₄S₈ in our tests, though most such metals had no gap in HSE06 either."], "caution": "The crystal's structure or ground state is in some doubt; see the notes after the results.", "structure": {"cell": {"a": 10.038}, "sites": [["Ni", "4a", 0, 0, 0], ["Ni", "16e", 0.626, 0.626, 0.626], ["Pt", "4c", 0.25, 0.25, 0.25], ["Se", "16e", 0.3884, 0.3884, 0.3884], ["Se", "16e", 0.8667, 0.8667, 0.8667]], "relaxed_in": "r²SCAN", "starting_structure": "a calculated one from the Alexandria database"}, "values": {"filled_shells": {"Ni 3d": {"electrons_per_atom": 8.7, "centre_eV": -2.58, "lower_mark_eV": -4.5, "upper_mark_eV": -1.2}, "Pt 5d": {"electrons_per_atom": 8.8, "centre_eV": -3.56, "lower_mark_eV": -5.9, "upper_mark_eV": -1.3}, "Se 4p": {"electrons_per_atom": 4.4, "centre_eV": -4.24, "lower_mark_eV": -6.6, "upper_mark_eV": -1.3}}, "states_at_the_fermi_level_per_eV_per_atom": 0.47, "mean_states_per_eV_per_atom_in_ranges_from_the_fermi_level": {"−1.5 to 0 eV": 0.62, "−0.3 to 0 eV": 0.4, "0 to 0.3 eV": 0.64, "0 to 1.5 eV": 0.7}, "shares_at_the_fermi_level_percent": {"Se 4p": 46, "Ni 3d": 41, "Pt 5d": 6, "the rest": 7}, "states_at_the_fermi_level_per_eV_per_atom_of_its_element": {"Ni 3d": 0.54, "Pt 5d": 0.4, "Se 4p": 0.38}}, "ground_state": {"method": "r²SCAN", "program": "our DFT code", "energy_above_hull_meV_per_atom": 41, "magnetic_order": "ferrimagnetic"}, "notes_on_the_results": {"notes": ["Within 1.5 eV of the Fermi level the density of states, per eV and atom and averaged over about 0.1 eV, is highest (1.17) at −1.40 eV. Within 1.5 eV of the Fermi level it is lowest (0.39) at −0.25 eV.", "The remaining notes are on the crystal's structure and ground state.", "DFT often gives a metal weak moments that the real one lacks, so this one's may not be real."]}, "run_times": {"this_property": ["Our DFT code, r²SCAN single point with density of states, 2 runs (14 atoms, 12×12×12 k-mesh for the density of states, spin-polarised): 2.9 min (9×9×9 k-mesh) and 3.0 min (6×6×6 k-mesh) on 16 vCPUs (Intel Xeon)."]}}